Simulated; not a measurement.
{"formula": "MnAsO4", "space_group": "Pnma", "property": "altermagnetism and spin splitting", "method": {"name": "r²SCAN+U (U = 1.7 eV on Mn)", "program": "dft", "known_error": "Its classing of a given order agreed with a second analysis for all 137 antiferromagnets in our tests, so it is as sure as the calculated order and structure."}, "notes": ["In the calculated order, spins are opposed in all of the Mn–Mn pairs at 3.95 Å and in none at 4.96 Å. The real crystal's pattern can be another.", "The remaining notes are on the crystal's structure and ground state.", "In our tests on oxides, the gap in r²SCAN with a U missed measured ones by 0.5 eV on average, and was about as often too wide as too narrow.", "r²SCAN+U can choose the wrong magnetic order, or give one to a crystal that really has none."], "caution": "The crystal's structure or ground state is in some doubt; see the notes after the results.", "structure": {"cell": {"a": 10.073, "b": 6.033, "c": 4.958}, "sites": [["Mn", "4c", 0.2197, 0.25, 0.0719], ["As", "4c", 0.4043, 0.25, 0.5899], ["O", "4c", 0.0683, 0.25, 0.8505], ["O", "4c", 0.3823, 0.25, 0.2538], ["O", "8d", 0.1727, 0.5369, 0.2505]], "relaxed_in": "r²SCAN+U (U = 1.7 eV on Mn)", "starting_structure": "a calculated one from the Alexandria database"}, "values": {"is_altermagnet": false, "largest_spin_moment_within_a_sphere_μB": 3.3, "best_other_order_less_best_altermagnet_meV_per_magnetic_atom": -2.3}, "ground_state": {"method": "r²SCAN+U", "program": "dft", "energy_above_hull_meV_per_atom": 36, "magnetic_order": "antiferromagnetic"}, "notes_on_the_results": {"notes": ["It isn't an altermagnet, since an inversion takes one spin's atoms to the other's, which makes the two spins' bands the same at every k-point. Of the orders that were searched, the best altermagnet lies 2.3 meV per Mn higher. That compares the best order of each sort on the structure and k-points of the search's rougher runs, and so leaves out what each gains by relaxing.", "The remaining notes are on the crystal's structure and ground state.", "The crystal lies 36 meV per atom above another structure of this formula, a measured one (COD 4344916) in space group P2_1/c.", "In rougher runs, whose k-points may differ, another magnetic order lies only 2.0 meV per Mn above the one that is given, and has a gap in r²SCAN+U that is about 0.6 eV narrower."]}}